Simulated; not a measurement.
{"formula": "Ca5MgTe6", "space_group": "C2/m", "property": "point defect", "of": {"defect": "Ca vacancy", "site": ["Ca", "2a", 0, 0, 0]}, "method": {"name": "HSE06 supercell at one k-point, with the atoms held where r²SCAN+rVV10 left them after a search in PBEsol, and corrected for its size", "program": "VASP 6.6.1, with our DFT code for the band gap and the permittivities, and pydefect 0.10.1 for the correction", "known_error": "This sort of defect wasn't checked systematically, but donors' levels deeper than 0.1 eV were 0.3 eV from measured ones on average, and anion vacancies' 0.5 eV; it binds localised holes less deeply than our study in r²SCAN, by up to 2 eV in the widest gaps."}, "notes": ["Charges from +2 to −2 were calculated, in a supercell of 48 atoms whose images lie 11.8 Å apart. There, at one mean-value k-point, away from Γ, VASP relaxed 28 defect structures with PBEsol, and then, with r²SCAN+rVV10, the best at each charge that the defect held. A relaxation stops, often at its first step in the second functional, once it is predicted to gain under 4 meV more in the first or 8 meV in the second, and that gain is counted. One that runs out of steps may have up to 50 meV left. The size correction (after Kumagai and Oba) uses a static permittivity of 13.2 to 13.5 by axis. Of three sites it is on the one that is lowest at a charge of −2, by 0.01 and 0.19 eV in PBEsol. Its other charges were started only there, and on another site its levels may differ.", "At a charge of 0 or above, the vacancy's holes can bond the anions around it in many ways. So further starting structures brought those anions together, or moved one towards the empty site. The most promising new structures, if any, were also relaxed in r²SCAN+rVV10, and count where it finds them clearly lower. A still lower one isn't ruled out.", "The remaining notes are on the crystal's structure and ground state.", "The gap in r²SCAN+rVV10 is typically 20 to 30% too narrow, by our tests.", "With spin–orbit coupling a gap in r²SCAN+rVV10 is usually too narrow, so it needn't be nearer the real one than the gap without."], "caution": "Some of these results are doubtful; see the notes after them.", "structure": {"cell": {"a": 7.693, "b": 13.328, "c": 7.691, "beta": 109.49}, "sites": [["Ca", "2a", 0, 0, 0], ["Ca", "4g", 0, 0.3307, 0], ["Ca", "4h", 0, 0.166, 0.5], ["Mg", "2d", 0, 0.5, 0.5], ["Te", "4i", 0.2592, 0, 0.7438], ["Te", "8j", 0.2425, 0.3384, 0.7435]], "relaxed_in": "r²SCAN+rVV10", "starting_structure": "a calculated one from the Alexandria database"}, "values": {"host_band_gap_eV": 2.37, "stable_charges": null, "transition_levels": [{"charges": "+2/-2", "above_valence_band_eV": null, "below_conduction_band_eV": null}]}, "ground_state": {"method": "r²SCAN+rVV10", "program": "our DFT code", "energy_above_hull_meV_per_atom": 21, "magnetic_order": "none"}, "repeats": [{"of": "the study of a defect in HSE06", "report": ["Where the record gives no value, any figure that this repeat has for it isn't a value either.", "Our DFT code repeated one HSE06 run for each charge that counts, on the structure that was picked from VASP's runs, with its own PAW files. Counting from the valence-band top, it has (+2/−2) unsettled at 0.33 eV (unsettled at 0.35 eV). VASP's values are in brackets. The gap, the step from the supercell's k-point to the true valence-band top and the permittivity weren't repeated. Our DFT code's orbitals weren't examined, so VASP's runs decide which states count.", "These further numbers aren't settled. A state at a charge of −1 isn't counted, since a carrier is bound less than in r²SCAN with its self-interaction taken out. If it is counted, then by our DFT code's own states, at +2, +1, −1 and −2, the metastable (−1/−2) lies 0.16 eV above the valence-band top, and (+2/−2) lies 0.33 eV above the valence-band top.", "The repeat doesn't remove any doubt that the notes give."], "run_times": {"this_calculation": ["Our DFT code, HSE06 single point, 5 runs (1 k-point): from 1.8 min to 3.0 min (both of those: 47 atoms, charged cell) on 16 vCPUs, summing to 11 min.", "pydefect, finite-size charge corrections, 4 runs: 2 s each on 4 vCPUs (Intel Xeon), summing to 8 s.", "Our DFT code, r²SCAN+rVV10 single point with band energies (12 atoms, 4×4×4 k-mesh, bands at 26 k-points): 16 s on 16 vCPUs (Intel Xeon).", "Together these used 3.1 vCPU-hours."]}}], "notes_on_the_results": {"notes": ["VASP then ran HSE06 on four of the defect's structures and on the perfect cell, with the atoms held. Those are the states that were stable in r²SCAN or might become so, and the hybrid hasn't tested any other charge. The valence-band top is the perfect cell's highest level, moved by r²SCAN's step from its k-point to the true top, and the gap of 2.4 eV is HSE06's by our DFT code. These values leave out spin–orbit coupling, which narrows the ground state's gap by 0.27 eV.", "As the Fermi level rises through the gap, the defect's charge seems to go from +2 to −2. (+2/−2) isn't settled: at a charge of 0, a further hole may well be held like the one before it, but this method can't show by how much. The charge of +2 may not be stable at all, since the state at a charge of −1 may lie lower.", "Counting from the valence-band top, the study from r²SCAN+rVV10's energies, in the same gap, has (+2/−1) unsettled at 0.25 eV; (−1/−2) at 0.42 eV. That study's energy at a charge of −1 isn't plain r²SCAN's, whose self-interaction tends to spread a carrier. The trapped hole's energy is taken from its orbital, as calculated in the same structure without that carrier. Not all of that study's levels are settled.", "At a charge of −2, its 6 nearest Te (at first 3.14 to 3.24 Å away) move about 0.05 Å outwards. At a charge of +2, one Te atom nearby moves 2.8 Å, into the empty site, and then has 4 Te at 3.05 Å.", "With self-interaction taken out, the study in r²SCAN traps a hole 0.42 eV from the valence-band top, at a charge of −1. Methods can differ by half an eV or more on such a carrier, even on one structure.", "These further numbers aren't settled. A state at a charge of −1 isn't counted, since a carrier is bound less than in r²SCAN with its self-interaction taken out. If it is counted, then by HSE06's own states, at +2, +1, −1 and −2, the metastable (−1/−2) lies 0.16 eV above the valence-band top, and (+2/−2) lies 0.35 eV above the valence-band top.", "At a charge of +2 it has in effect become Te on Ca's site beside a vacancy of Te. No barrier to that change was calculated, so a plain vacancy may persist, with other levels. Only the nearest neighbours are listed, so longer bonds may be left out."]}, "run_times": {"this_property": ["Our DFT code, r²SCAN single point, 2 runs (12 atoms): 12 s (3×3×3 k-mesh) and 20 s (5×5×5 k-mesh) on 4 vCPUs (AMD EPYC).", "Our DFT code, r²SCAN single point with band energies (12 atoms, 3×3×3 k-mesh, bands at 73 k-points): 13 s on 16 vCPUs (AMD EPYC).", "Our DFT code, r²SCAN single point with band energies, 2 runs (12 atoms, 3×3×3 k-mesh): 17 s (bands at 23 k-points) and 18 s (bands at 32 k-points) on 4 vCPUs (AMD EPYC).", "Our DFT code, HSE06 single point with band energies, 2 runs (12 atoms, 3×3×3 k-mesh): 82 s (bands at 1 k-point) and 2.7 min (bands at 3 k-points) on 16 vCPUs (AMD EPYC).", "Our DFT code, r²SCAN single point with band energies (12 atoms, 4×4×4 k-mesh, bands at 4 k-points): 11 s on 4 vCPUs (AMD EPYC).", "Our DFT code, r²SCAN DFPT Γ-point phonons, permittivity and Born charges with their ground state (12 atoms, 36 k-points, further k-points of its own for the field's response): 73 s on 16 vCPUs (AMD EPYC).", "pydefect, finite-size charge corrections, 33 runs: 2 to 4 s each on 4 vCPUs, summing to 75 s.", "Its runs, timed or not, include those on the perfect crystal, and the semilocal search for the defect's structures."]}}